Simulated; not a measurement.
{"title": "On amorphous ZrF₄, one Zr atom takes 2 Br in exchange for the surface's halide", "sort": "ligand exchange", "process": "A model of a step in thermal atomic layer etching. Materials and reagents are varied systematically, so this pair needn't be a known or workable etch.", "surface": "amorphous ZrF₄. The reacting atom is one of the top Zr atoms, chosen for its low coordination. It starts with 6 F as neighbours, of which 1 F is terminal.", "notation": "Each energy is that of its equation's right side less the left, so it's negative where energy is released. What isn't in square brackets is a gas.", "series": [{"series": "On fluorides and fluorinated surfaces, a metal atom takes 2 Br in exchange for the surface's halide", "what_changes": "the surface", "here": "amorphous ZrF₄"}, {"series": "On surfaces of ZrF₄, a metal atom takes 2 Br in exchange for the surface's halide", "what_changes": "the face or the site", "here": "amorphous ZrF₄"}, {"series": "On amorphous ZrF₄, one Zr atom takes 2 of an anionic ligand in exchange for the surface's halide", "what_changes": "the ligand", "here": "Br"}, {"series": "On amorphous ZrF₄, one Zr atom takes one Br after another", "what_changes": "their number", "here": 2}], "method": {"slab": "The slab is the lowest of 16 melts that were quenched within about 25 ps by the learned potential PET-MAD with D3(BJ). Both its sides were relaxed in r²SCAN+rVV10 before its lowest atoms were held. For this record DFT relaxed all but the 29 held atoms of the slab's 105 (Zr₂₁F₈₄), in a periodic cell of 11.80 by 11.80 Å at 90° (1.39 nm²) that is 32.5 Å high.", "dft": "Plane-wave PAW DFT in our DFT code, with a cutoff of 570 eV (around which the plane waves fade out), the Γ point alone, Gaussian smearing of 0.02 eV and a dipole correction. Each gas is one molecule in a box, at the same cutoff. Structures were converged on r²SCAN+rVV10's own forces, to 0.03 eV/Å unless a doubt says otherwise, by our optimiser, in which a learned potential only chooses the next point. Each energy is then a single point with a search for lower electronic states, magnetic ones included. The values in HSE06-D3(BJ), rev-vdW-DF2, RPBE and ωB97M-V are such single points on r²SCAN+rVV10's structures, and not those methods' own minima or saddles. RPBE has no dispersion term, so can put a state that dispersion binds, as it does a large adsorbed molecule, far too high.", "search": "Each changed surface was searched with the potential PET-MAD-S 1.6, learned from r²SCAN without spin, with D3(BJ) added, in 144 to 480 relaxations from random starts, short hot dynamics, ligands placed anew and hops of anions. Only forms in which every ligand is whole and bonded to the reacting atom, and no other metal atom has moved by over 1.6 Å, were counted. Those counts include a deeper search, from new starts and with more moves of anions, for the surface with 2 Br on its Zr atom and 2 F fewer and the surface without its Zr atom and 4 F. Molecules' shapes and spins were searched with the learned potential OrbMol-v2. DFT relaxed the lowest one or few of each, and its own lowest is given. A lower form may exist."}, "known_errors": ["This sort missed our check against the temperatures at which chlorosilanes and TiCl₄ begin to etch fluoride powders, which tests only an order. Over 17 cases, the energy of an atom's whole removal from one flat face in r²SCAN+rVV10 put 28 of 38 like pairs (74%) in the measured order, where the mark was 75% and chance gives 50%. Those cases rest on seven slabs, and no other ligand or sort of surface was tested.", "Those repeats were made without any deeper search. On halides, slabs with 1.5 to 2.1 times the atoms changed 12 cases' energies by 0.076 eV on average (2.1% of their mean size), and by at most 0.22. VASP, on the same structures and where it found the same total moments, changed 26 cases' energies by 0.035 eV on average (1.3% of their mean size), and by at most 0.18. A finer k-mesh changed 24 cases' energies by 0.007 eV on average (0.2% of their mean size), and by at most 0.08.", "With two or more ligands on the atom, one search alone can miss a far lower form. ", "Molecules and crystals passed our check of the changes between like cases, against measured or tabulated enthalpies, which include the vibrations that these energies lack. r²SCAN+rVV10's mean errors, with their shares of the enthalpies' mean size, were 0.17 eV (5%) for 19 sublimations of halides, 0.10 eV (9%) for 13 gaseous dimers and adducts, 0.31 eV (33%) for 9 gas reactions that each exchange two to four F for Cl (half of it from InF₃ alone) and 0.33 eV (35%) for 4 reactions that form gaseous acetylacetonates. In the first two groups its values mostly lie above the enthalpies. On r²SCAN+rVV10's structures the four shares were 4, 8, 50 and 52% in HSE06-D3(BJ); 11, 10, 39 and 46% in rev-vdW-DF2; 43, 42, 41 and 53% in RPBE; 4, 5, 35 and 24% in ωB97M-V.", "Energies are electronic ones, extrapolated to no smearing, with no zero-point, thermal or entropy terms and no spin–orbit coupling. They hold for this slab and coverage, and the slab's size wasn't varied for this case.", "These are differences between minima. No barrier was calculated, nor any decomposition of the ligands, and each gas is the one written molecule, though some would condense or form larger ones."], "doubts": ["An amorphous surface has many unlike sites, and this is one site of one small model."], "values": [{"quantity": "energy to take up the last ligand from its acid", "definition": "[the surface with 1 Br on its Zr atom and 1 F fewer] + HBr → [the surface with 2 Br on its Zr atom and 2 F fewer] + HF", "eV": {"r²SCAN+rVV10": 0.67, "HSE06-D3(BJ)": 0.44, "rev-vdW-DF2": 0.63, "RPBE": 0.74, "ωB97M-V": 0.68}, "agreement": "The 4 methods with dispersion agree on the sign, and span 0.24 eV, or 36% of r²SCAN+rVV10's value. RPBE, without dispersion, has the same sign as r²SCAN+rVV10."}, {"quantity": "energy for the atom to leave with its ligands", "definition": "[the surface with 2 Br on its Zr atom and 2 F fewer] → [the surface without its Zr atom and 4 F] + ZrF₂Br₂", "eV": {"r²SCAN+rVV10": 2.42, "HSE06-D3(BJ)": 2.39, "rev-vdW-DF2": 1.94, "ωB97M-V": 2.44}}, {"quantity": "energy for the atom to leave as its plain halide", "definition": "[the starting surface] → [the surface without its Zr atom and 4 F] + ZrF₄", "eV": {"r²SCAN+rVV10": 2.97, "HSE06-D3(BJ)": 2.73, "rev-vdW-DF2": 2.39, "ωB97M-V": 2.97}}, {"quantity": "energy of the whole removal from this site", "definition": "[the starting surface] + 2 HBr → [the surface without its Zr atom and 4 F] + ZrF₂Br₂ + 2 HF", "eV": {"r²SCAN+rVV10": 3.33, "HSE06-D3(BJ)": 2.97, "rev-vdW-DF2": 2.84, "ωB97M-V": 3.4}}, {"quantity": "energy to take up the last ligand from another reagent", "definition": "[the surface with 1 Br on its Zr atom and 1 F fewer] + SiBr₄ → [the surface with 2 Br on its Zr atom and 2 F fewer] + SiFBr₃", "eV": {"r²SCAN+rVV10": 0.12, "HSE06-D3(BJ)": 0.03, "rev-vdW-DF2": 0.15, "RPBE": 0.28, "ωB97M-V": 0.14}, "agreement": "The 4 methods with dispersion agree on the sign, and span 0.12 eV, or 100% of r²SCAN+rVV10's value. RPBE, without dispersion, has the same sign as r²SCAN+rVV10."}, {"quantity": "energy of the whole removal from this site by that reagent", "definition": "[the starting surface] + 2 SiBr₄ → [the surface without its Zr atom and 4 F] + ZrF₂Br₂ + 2 SiFBr₃", "eV": {"r²SCAN+rVV10": 2.23, "HSE06-D3(BJ)": 2.16, "rev-vdW-DF2": 1.88, "ωB97M-V": 2.33}}], "states": {"about": "All of these are r²SCAN+rVV10's, unless a key names another method. An atom's number is its place in the cell, and a bonded neighbour is any atom within about 1.3 times the sum of the covalent radii. A slab's gap and edges are those of the whole thin slab at its k-points, surface states and underside included, so they aren't the material's own. Where a molecule has no bound empty level, its LUMO is a state of its box. The dipole is the whole cell's, and is positive where its positive end is on top. Numbers differ from state to state. Positions are those of the reacting atom, its ligands and their bonded neighbours, or of the atoms around a vacancy, with the vacuum along +z.", "each": [{"state": "the starting surface", "formula": "Zr₂₁F₈₄", "bonded_neighbours_Å": {"Zr91": "F26 1.87, F61 2.02, F31 2.03, F56 2.04, F35 2.05, F71 2.12"}, "bonds_that_tie_it_to_the_surface_Å": {"Zr91": [2.02, 2.03, 2.04, 2.05, 2.12]}, "bader_charges_e": {"Zr91": 2.89}, "gap_eV": {"r²SCAN+rVV10": 5.57, "HSE06-D3(BJ)": 7.06}, "band_edges_from_the_vacuum_eV": {"r²SCAN+rVV10": {"highest_filled": -10.66, "lowest_empty": -5.09}, "HSE06-D3(BJ)": {"highest_filled": -11.84, "lowest_empty": -4.78}}, "dipole_e_Å": -0.31, "positions_Å": "F26 0.28 5.49 17.56; F31 -1.58 5.10 15.17; F35 2.39 5.20 15.39; F56 0.40 7.38 15.39; F61 0.55 3.36 15.47; F71 0.56 5.50 13.59; Zr91 0.37 5.36 15.69"}, {"state": "the surface with 1 Br on its Zr atom and 1 F fewer", "formula": "Zr₂₁BrF₈₃", "other_starts_relaxed_by_dft_lie_higher_by_eV": [0.2, 0.32, 0.36], "bonded_neighbours_Å": {"Zr90": "F60 2.02, F31 2.03, F55 2.04, F26 2.05, F70 2.11, Br105 2.47"}, "bonds_that_tie_it_to_the_surface_Å": {"Zr90": [2.02, 2.03, 2.04, 2.05, 2.11]}, "ligands'_bonds_to_metal_atoms_Å": ["Br: Br105–Zr90 2.47"], "rise_from_its_starting_place_Å": 0.0, "bader_charges_e": {"Zr90": 2.75, "Br105": -0.52}, "gap_eV": {"r²SCAN+rVV10": 3.91, "HSE06-D3(BJ)": 4.8}, "dipole_e_Å": -0.21}, {"state": "the surface with 2 Br on its Zr atom and 2 F fewer", "formula": "Zr₂₁Br₂F₈₂", "other_starts_relaxed_by_dft_lie_higher_by_eV": [0.06, 0.08, 0.1], "bonded_neighbours_Å": {"Zr89": "F30 2.05, F34 2.06, F69 2.12, F55 2.25, F26 2.27, Br105 2.51, Br104 2.65"}, "bonds_that_tie_it_to_the_surface_Å": {"Zr89": [2.05, 2.06, 2.12, 2.25, 2.27]}, "ligands'_bonds_to_metal_atoms_Å": ["Br: Br104–Zr89 2.65, Br104–Zr103 2.85", "Br: Br105–Zr89 2.51"], "rise_from_its_starting_place_Å": -0.08, "bader_charges_e": {"Zr89": 2.66, "Br104": -0.54, "Br105": -0.52, "sum over the ligands": -1.05}, "gap_eV": {"r²SCAN+rVV10": 2.69, "HSE06-D3(BJ)": 3.56}, "band_edges_from_the_vacuum_eV": {"r²SCAN+rVV10": {"highest_filled": -7.86, "lowest_empty": -5.17}, "HSE06-D3(BJ)": {"highest_filled": -8.41, "lowest_empty": -4.85}}, "dipole_e_Å": -0.39, "positions_Å": "F26 0.76 3.29 14.31; F30 -1.49 4.86 15.09; F34 2.51 5.27 15.34; F55 0.48 7.34 15.18; F69 0.58 5.60 13.55; Zr89 0.48 5.13 15.62; Zr103 1.47 1.39 14.92; Br104 0.67 2.98 17.15; Br105 0.00 6.20 17.83"}, {"state": "HBr", "formula": "HBr", "bonded_neighbours_Å": {"H1": "Br2 1.42"}, "bader_charges_e": {"H1": 0.13, "Br2": -0.13}}, {"state": "HF", "formula": "HF", "bonded_neighbours_Å": {"H1": "F2 0.92"}, "bader_charges_e": {"H1": 0.72, "F2": -0.72}}, {"state": "the surface without its Zr atom and 4 F", "formula": "Zr₂₀F₈₀", "other_starts_relaxed_by_dft_lie_higher_by_eV": [0.04, 0.15, 0.18, 0.2], "bonded_neighbours_Å": {"F26": "Zr81 1.88", "F67": "Zr86 2.07, Zr82 2.27", "Zr81": "F26 1.88, F5 2.03, F22 2.06, F23 2.13, F55 2.13, F24 2.14, F15 2.39", "Zr82": "8 F at 1.87 to 2.27", "Zr86": "8 F at 2.04 to 2.71", "F34": "Zr90 1.88", "Zr100": "F20 1.88, F30 1.91, F47 2.07, F39 2.08, F45 2.10, F68 2.21", "Zr91": "F40 1.86, F33 2.06, F15 2.08, F19 2.12, F18 2.14, F1 2.26, F58 2.27"}, "gap_eV": {"r²SCAN+rVV10": 5.75, "HSE06-D3(BJ)": 7.24}, "dipole_e_Å": -0.05, "positions_Å": "F26 10.08 4.78 15.34; F34 16.35 15.96 15.55; F67 12.20 6.80 13.77; Zr81 9.21 3.91 13.92; Zr82 11.97 9.03 14.14; Zr86 11.76 6.28 11.81; Zr91 7.92 8.02 14.15; Zr100 13.15 12.91 14.83"}, {"state": "ZrF₂Br₂", "formula": "ZrBr₂F₂", "bonded_neighbours_Å": {"Zr1": "F3 1.88, F2 1.88, Br5 2.49, Br4 2.49"}, "bader_charges_e": {"Zr1": 2.49, "F2": -0.67, "F3": -0.67, "Br4": -0.58, "Br5": -0.58}, "homo_lumo_gap_eV": {"r²SCAN+rVV10": 5.04, "HSE06-D3(BJ)": 5.84}, "positions_Å": "Zr1 7.79 7.82 7.97; F2 6.40 7.15 6.89; F3 8.48 6.41 9.00; Br4 6.89 9.59 9.47; Br5 9.59 8.74 6.51"}, {"state": "ZrF₄", "formula": "ZrF₄", "bonded_neighbours_Å": {"Zr1": "F5 1.90, F3 1.90, F2 1.90, F4 1.90"}, "bader_charges_e": {"Zr1": 2.75, "F5": -0.69}}, {"state": "SiBr₄", "formula": "SiBr₄", "bonded_neighbours_Å": {"Si1": "Br4 2.19, Br3 2.19, Br5 2.19, Br2 2.19"}, "bader_charges_e": {"Si1": 2.72, "Br5": -0.68}}, {"state": "SiFBr₃", "formula": "SiBr₃F", "bonded_neighbours_Å": {"Si1": "F2 1.58, Br3 2.18, Br4 2.18, Br5 2.18"}, "bader_charges_e": {"Si1": 2.94, "F2": -0.86, "Br5": -0.69}}]}, "run_times": ["r²SCAN+rVV10 relaxation in our DFT code, with the learned potential PET-MAD choosing the steps, 19 runs (100 to 105 atoms): 66 to 453 s each on 16 vCPUs (AMD EPYC, Intel Xeon).", "r²SCAN+rVV10 single point in our DFT code, with a search for lower electronic states, 19 runs (100 to 105 atoms): 81 to 688 s each on 16 vCPUs (AMD EPYC, Intel Xeon, Intel Xeon 6975P-C).", "search for low forms with the learned potential PET-MAD and D3(BJ), 8 runs (100 to 105 atoms): 854 to 4,433 s each on 16 vCPUs (AMD EPYC, Intel Xeon).", "rev-vdW-DF2 single point in our DFT code, with a search for lower electronic states, 5 runs (100 to 105 atoms): 60 to 153 s each on 16 vCPUs (AMD EPYC, Intel Xeon, Intel Xeon 6975P-C).", "RPBE single point in our DFT code, with a search for lower electronic states, 5 runs (100 to 105 atoms): 38 to 93 s each on 16 vCPUs (AMD EPYC, Intel Xeon, Intel Xeon 6975P-C).", "HSE06-D3(BJ) single point in our DFT code, with a search for lower electronic states, 5 runs (100 to 105 atoms): 17 to 25 s each on one H100.", "ωB97M-V single point in our DFT code, with a search for lower electronic states, 5 runs (100 to 105 atoms): 40 to 83 s each on one H100.", "search for a molecule's low forms with the learned potential OrbMol-v2, 6 runs (2 to 5 atoms): 9 to 16 s each on 8 vCPUs (AMD EPYC, Intel Xeon).", "r²SCAN+rVV10 relaxation of a molecule in our DFT code, with the learned potential OrbMol-v2 choosing the steps, 6 runs (2 to 5 atoms): 12 to 43 s each on 16 vCPUs (AMD EPYC, Intel Xeon).", "r²SCAN+rVV10 single point of a molecule in our DFT code, with a search for lower electronic states, 6 runs (2 to 5 atoms): 32 to 158 s each on 8 vCPUs (AMD EPYC, Intel Xeon).", "rev-vdW-DF2 single point of a molecule in our DFT code, with a search for lower electronic states, 6 runs (2 to 5 atoms): 18 to 82 s each on 8 vCPUs (AMD EPYC, Intel Xeon).", "RPBE single point of a molecule in our DFT code, with a search for lower electronic states, 6 runs (2 to 5 atoms): 9 to 21 s each on 8 vCPUs (AMD EPYC, Intel Xeon).", "HSE06-D3(BJ) single point of a molecule in our DFT code, with a search for lower electronic states, 2 runs (2 atoms): 19 to 21 s each on 8 vCPUs (AMD EPYC).", "ωB97M-V single point of a molecule in our DFT code, with a search for lower electronic states, 2 runs (2 atoms): 59 to 66 s each on 8 vCPUs (AMD EPYC).", "HSE06-D3(BJ) single point of a molecule in our DFT code, with a search for lower electronic states (5 atoms): 62 s on 16 vCPUs (Intel Xeon).", "ωB97M-V single point of a molecule in our DFT code, with a search for lower electronic states (5 atoms): 52 s on 16 vCPUs (AMD EPYC).", "HSE06-D3(BJ) single point of a molecule in our DFT code, with a search for lower electronic states, 3 runs (5 atoms): 11 to 12 s each on one H200.", "ωB97M-V single point of a molecule in our DFT code, with a search for lower electronic states, 2 runs (5 atoms): 14 to 17 s each on one H200.", "ωB97M-V single point of a molecule in our DFT code, with a search for lower electronic states (5 atoms): 17 s on one H100."]}